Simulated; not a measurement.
{"formula": "Ca2Mg(NO3)6·12H2O", "space_group": "R-3", "property": "relaxed structure and formation energy", "method": {"name": "r²SCAN+rVV10", "program": "dft", "known_error": "On molecular and organic crystals with hydrogen in our tests, none with a Hubbard U, it put 14 formation energies 0.1 eV per atom below their measured enthalpies, and made volumes 5% too small, on average. Its competing phases and elements may have used any of our builds. Put on one zero, their energies agreed within 0.13 meV per atom in nine of ten, but about one magnetic run in fifty ended in another state."}, "notes": ["A learned potential took the relaxation's first steps, and DFT finished it. No distortion of lower symmetry was looked for, except any that an order of spins or orbitals brings, so the crystal may be unstable against one.", "The hull is built from a list of measured and predicted phases of these elements, in the same method. Most of those were relaxed by a learned potential and then loosely by DFT, which in a few left the potential's cell as it was.", "The formation energy leaves out zero-point energy, which matters with so much hydrogen.", "The cohesive energy is relative to free atoms, and not to free molecules.", "A label such as H1 counts that element's sites, in the structure's order.", "Our list of phases has no other structure of this formula, so none was compared.", "In a crystal of molecules, the gap in r²SCAN+rVV10 was typically 35 to 45% narrower than by G₀W₀ in our tests."], "structure": {"cell": {"a": 10.261, "c": 19.243}, "sites": [["Ca", "6c", 0, 0, 0.2843], ["Mg", "3a", 0, 0, 0], ["N", "18f", 0.0537, 0.4618, 0.882], ["H", "18f", 0.0082, 0.2198, 0.3821], ["H", "18f", 0.0444, 0.5156, 0.6374], ["H", "18f", 0.0769, 0.2175, 0.5955], ["H", "18f", 0.0877, 0.8714, 0.8968], ["O", "18f", 0.026, 0.8463, 0.8073], ["O", "18f", 0.0278, 0.7594, 0.4756], ["O", "18f", 0.0555, 0.5429, 0.9319], ["O", "18f", 0.0801, 0.8705, 0.6362], ["O", "18f", 0.0846, 0.1971, 0.9432]], "relaxed_in": "r²SCAN+rVV10", "before_relaxation": {"source": "a calculated one from the Materials Cloud three-dimensional crystals database, as copied in the data set Massive Atomic Diversity", "space_group": "R-3", "cell": {"a": 10.26, "c": 19.462}, "sites": [["Ca", "6c", 0, 0, 0.2779], ["Mg", "3a", 0, 0, 0], ["N", "18f", 0.043, 0.4623, 0.8843], ["H", "18f", 0.0124, 0.2241, 0.3758], ["H", "18f", 0.0406, 0.5142, 0.6368], ["H", "18f", 0.0748, 0.2135, 0.604], ["H", "18f", 0.0761, 0.8596, 0.8975], ["O", "18f", 0.0119, 0.8313, 0.8097], ["O", "18f", 0.0204, 0.7666, 0.4654], ["O", "18f", 0.0534, 0.5543, 0.9307], ["O", "18f", 0.076, 0.8675, 0.6441], ["O", "18f", 0.0934, 0.1975, 0.9434]]}}, "values": {"formation_energy_eV_per_atom": -1.109, "energy_above_hull_meV_per_atom": 0, "cohesive_energy_eV_per_atom": 3.91, "band_gap_eV": 4.32, "gap_is_direct": true, "least_direct_gap_eV": 4.32, "density_g_per_cm3": 1.97, "volume_Å3_per_atom": 9.28, "magnetic_order": "none", "dimensions_of_bonding": 0, "is_polar": false, "nearest_neighbours_Å": {"H–O": 0.97, "N–O": 1.23, "Mg–O": 2.07, "Ca–O": 2.42}, "neighbours": {"Ca": "9 O (3 at 2.42, 3 at 2.47 and 3 at 2.50 Å)", "Mg": "6 O at 2.07 Å [MgO₆ octahedron, angles 85 to 95°]", "N": "3 O (1 at 1.23 and 2 at 1.26 Å)", "H1, H2, H3 and H4": "1 O at 0.97 to 0.98 Å, facing 1 O at 1.78 to 1.89 Å (O–H···O 158 to 175°)", "O1 and O3": "1 N at 1.26 Å and 1 Ca at 2.47 to 2.50 Å", "O2": "1 N at 1.23 Å", "O4": "2 H at 0.98 Å (105° apart) and 1 Ca at 2.42 Å", "O5": "2 H at 0.97 and 0.98 Å (109° apart) and 1 Mg at 2.07 Å"}, "lowest_mixture_of_other_formulas": [{"formula": "Ca(NO3)2·4H2O", "space_group": "Fdd2", "share_of_atoms": 0.667, "formation_energy_eV_per_atom": -1.124, "structure_is_by_analogy": true}, {"formula": "Mg(NO3)2·6H2O", "space_group": "P2_1/c", "share_of_atoms": 0.214, "formation_energy_eV_per_atom": -1.064, "structure_is_from": "the Materials Project"}, {"formula": "Mg(NO3)2·2H2O", "space_group": "P2_1/c", "share_of_atoms": 0.119, "formation_energy_eV_per_atom": -1.047, "structure_is_from": "the Materials Project"}], "energy_above_that_mixture_meV_per_atom": -7}, "notes_on_the_results": {"notes": ["Through its 9 O, Ca shares edges with 3 N. Through its 6 O, Mg shares no corner. Through its 3 O, N shares an edge with 1 Ca.", "The strongest bonds, judged by their lengths, form separate CaN₃H₆O₁₂ and MgO₆H₁₂ groups, and the shortest contact between those is H–O at 1.78 Å. That joins two of one kind of part, and not parts of different kinds. Between atoms other than H it is O–O at 2.74 Å.", "The formation energy is relative to fcc Ca, hcp Mg, N₂ molecules, H₂ molecules and O₂ molecules.", "No moments survive from a start with parallel spins.", "The band gap is direct, at Γ. The valence bands are as high at a point near k = (0.22, 0.17, 0.56), to within 0.01 eV. Here k is in the reciprocal axes of the conventional cell."]}, "run_times": {"relaxation_and_ground_state": ["The learned potential PET-MAD, first guess at the structure, which DFT may not use (63 atoms): 23 s on 4 vCPUs (Intel Xeon).", "r²SCAN+rVV10 single point (63 atoms, 3×3×3 k-mesh, spin-polarised): 38 s on 4 vCPUs (Intel Xeon 6975P-C).", "r²SCAN+rVV10 relaxation (63 atoms, 3×3×3 k-mesh, 11 steps): 14 s on 16 vCPUs (AMD EPYC).", "r²SCAN+rVV10 relaxation (63 atoms, 81 k-points, 2 steps): 4 s on one H100 GPU.", "r²SCAN+rVV10 single point with band energies (63 atoms, 3×3×3 k-mesh, bands at 35 k-points): 3 s on one H100 GPU.", "r²SCAN+rVV10 single point with band energies (63 atoms, 3×3×3 k-mesh, bands at 22 k-points): 49 s on 4 vCPUs (Intel Xeon 6975P-C).", "Together these used 11 vCPU-minutes and 7 s of an H100."]}}